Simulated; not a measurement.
{"formula": "CsFeF3", "space_group": "Cmmm", "property": "effective masses", "method": {"name": "r²SCAN+U without spin–orbit coupling or phonons, as the bare bands' conductivity masses, averaged over each edge's carriers at 300 K", "program": "The DFT code and BoltzTraP2 26.3.1"}, "notes": ["A carrier's mass is the harmonic mean over directions.", "The distance to the next band is the least at one k-point, among the states within 0.1 eV of the edge.", "The moments are held in their order, which a real crystal may have lost at 300 K. Another order, even of nearly the same energy, can halve or double a heavy mass.", "Values are capped at 50 mₑ. A heavier mass is only rough, and the interpolation's noise can make it far too light.", "These masses can depend strongly on the U, and with the same U two codes differed by a quarter in one of our tests. Real carriers in such a crystal may hop as small polarons, which are left out.", "The remaining notes are on the crystal's structure and ground state.", "In our tests on five chlorides and bromides, the gap in r²SCAN with a U was up to 1.5 eV too narrow. We have tested no fluoride, whose gap may be several eV too narrow.", "r²SCAN+U can choose the wrong magnetic order, or give one to a crystal that really has none.", "With a U, an order of the d orbitals can distort a crystal far more than it really does."], "caution": "Some of these results are doubtful; see the notes after them.", "values": {"electron_mass_mₑ": 32, "electron_masses_by_direction_mₑ": {"along a": 14, "along c": "over 50", "along b": "over 50"}, "electron_density_of_states_mass_mₑ": 19, "effective_density_of_conduction_states_at_300_K_per_cm3": 2e+21, "distance_to_the_next_conduction_band_of_its_spin_eV": 0.16, "hole_mass_mₑ": "over 50", "hole_masses_by_direction_mₑ": {"along c": "over 50", "along a": "over 50", "along b": "over 50"}, "hole_density_of_states_mass_mₑ": 30, "effective_density_of_valence_states_at_300_K_per_cm3": 4e+21, "distance_to_the_next_valence_band_of_its_spin_eV": 1.96}, "structure": {"cell": {"a": 5.919, "b": 6.068, "c": 4.337}, "sites": [["Cs", "2a", 0, 0, 0], ["Fe", "2c", 0.5, 0, 0.5], ["F", "2b", 0.5, 0, 0], ["F", "4f", 0.25, 0.25, 0.5]], "relaxed_in": "r²SCAN+U (U = 2.5 eV on Fe)", "starting_structure": "a calculated one from the Materials Project"}, "ground_state": {"method": "r²SCAN+U", "program": "dft", "energy_above_hull_meV_per_atom": 20, "magnetic_order": "antiferromagnetic"}, "notes_on_the_results": {"notes": ["Electrons: 14.2 mₑ along a, 62 along c and 170 along b, with a harmonic mean of 32.3. Their density-of-states mass, with all bands and valleys, is 18.8 mₑ. At the edge's own wavevector, the next band of its spin lies 0.27 eV higher. Among the states within 0.1 eV of the edge, that vertical distance falls to about 0.16 eV.", "Holes: 77 mₑ along c, 190 along a and 230 along b, with a harmonic mean of 130. Their density-of-states mass, with all bands and valleys, is 29.5 mₑ. At the edge's own wavevector, the next band of its spin lies 2.04 eV lower. Among the states within 0.1 eV of the edge, that vertical distance falls to about 1.96 eV.", "The magnetic cell is twice as large as the crystal's primitive cell. That folds the bands, so the next band can be the same one, brought from another wavevector.", "The remaining notes are on the crystal's structure and ground state.", "The crystal's relaxation began in space group Pm-3m with 5 atoms in the primitive cell, and didn't keep that symmetry.", "The crystal lies 20 meV per atom above another structure of this formula, one from the Materials Project in space group Cmcm."], "on_the_method": {"known_error": "We have no test on magnets or on bands as narrow as its electrons' and holes', whose masses depend strongly on the functional and the U, and whose real carriers often hop as small polarons."}}, "run_times": {"this_property": ["r²SCAN+U single point with band energies, 4 runs (10 atoms, 288 k-points, spin-polarised): from 8 s (bands at 36 k-points) to 25 s (bands at 320 k-points) on 16 vCPUs (AMD EPYC), summing to 68 s.", "BoltzTraP2, band interpolation and Boltzmann transport (10 atoms, 6 bands, 76 irreducible k-points): 7 s on 4 vCPUs (AMD EPYC).", "Together these used 19 vCPU-minutes."]}}